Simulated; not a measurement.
{"reaction": "[Ta(C₆H₄O₂)(OH)₃(H₂O)] + C₆H₆O₂ ⇌ [Ta(C₆H₄O₂)₂(OH)(H₂O)₂] + H₂O", "what": "Exchange of hydroxide, oxide or water for C₆H₆O₂, to give Ta(V) with 2 × catecholate, at a net charge of 0", "ligand": {"name": "catecholate", "as_a_neutral_molecule": "C₆H₆O₂", "SMILES_without_its_movable_protons,_and_with_its_donors_numbered": "[O-:1]c1ccccc1[O-:2]"}, "about": "An equilibrium in water at 25 °C and infinite dilution, of the sort that decides what wet etches, cleans and polishes dissolve and keep in solution. A complex here has one central atom, and is given in its lowest form found, with whatever number of bound waters that has. Ions and ligands are crossed to fill series, so many of these species would really precipitate, polymerise or react further, or form too slowly to be seen, and none of that is considered.", "series": ["Exchange of hydroxide, oxide or water for C₆H₆O₂, to give M(V) with 2 × catecholate, at a net charge of 0", "Exchange of hydroxide, oxide or water for L, with a charge of 0, to give Ta(V) with 2 × L, at a net charge of 0", "Exchange of hydroxide, oxide or water for C₆H₆O₂, to give Ta(V) with n × catecholate, at a net charge of 0", "Exchange of hydroxide, oxide or water for C₆H₆O₂, to give Ta(V) with 2 × catecholate, at a net charge of q"], "method": {"solvent": "There are two models of the water, both inside a continuum. The fuller one gives each solute 12 explicit outer waters, beyond any that are bound to its centre. The other has no outer waters. The continuum has no hydrogen bonds, and hydrates small or highly charged ions too weakly, so without outer waters a reaction that neutralises charge is often too favourable by many powers of ten.", "structures": "The learned potential OrbMol-v2, with a cheap continuum and corrections from DFT, searched the number of bound waters, the donors, the protons' places, the shape and the conformation. The lowest forms were then relaxed in B3LYP-D4 by PySCF, in C-PCM water with SMD's radii, with def2-SVP on H to F, def2-TZVP on heavier atoms (less the main groups' f functions), and diffuse functions on N, chalcogens and halogens. They were ranked by their free energy in ωB97M-V, the main method, less 8 kJ/mol for each bound water, which is our estimate of its gain from outer waters. The lowest was given outer waters, as were any close second and any likely form with one or two more bound waters, which may last only among outer ones. The lowest of those was then taken, by that method and the potential's vibrations, or by DFT's own where those were in doubt. It's used in every method. The model with no outer waters uses the form from which that cluster was begun, which needn't be its own lowest. Except under its clusters, a species is described below as it is with no outer waters.", "outer_waters": "The learned potential searched about 250 arrangements of the outer waters on that form, and B3LYP-D4 relaxed the whole of the likeliest cluster in which the solute keeps its protons and ligands. Its vibrations are from one-sided differences of DFT's forces, less the potential's estimate of their anharmonic error. A solute X has the chemical potential of X(H₂O)₁₂, less that of (H₂O)₁₂ at a twelfth of the liquid's concentration. One minimum so stands for the liquid's many arrangements. Bound waters may come off as it relaxes, which leaves more than 12 outer ones, and those further ones are subtracted at water's own chemical potential. The solute's conformation isn't searched again among the waters, so it may keep an inner hydrogen bond that they would really open. A free ligand, or an ion with only water's ligands, usually has the mean of two or three independent searches. Any CCSD(T) value with outer waters is ωB97M-V's, plus what CCSD(T) changes in the reaction without them, in which each proton is for this counted as H₃O⁺ less H₂O. There is none if a species has another form among the waters.", "free_energies": "All methods share the terms for nuclear motion: a rigid rotor with B3LYP-D4's unscaled harmonic vibrations, from differences of its forces, with Grimme's free-rotor entropy for modes under about 100 cm⁻¹. Small imaginary wavenumbers, which waters' nearly free turns often give, count as real. The terms include the spin's multiplicity and the symmetry number, which for a complex and its clusters is that of its donors on the nearest ideal polyhedron, halved if it's chiral and its ligand isn't. A linear complex has the whole molecule's, if that is larger. Other forms, conformers and orbital degeneracy aren't counted. Solutes are at 1 mol/L, and water is the pure liquid.", "stand_ins": "So it searched again, with a closed-shell element standing in for the centre, for the outer waters of [Ta(C₆H₄O₂)(OH)₃(H₂O)], and for the outer waters of [Ta(C₆H₄O₂)₂(OH)(H₂O)₂]. DFT relaxed both results with the real element, and the second was taken if it was clearly lower or a new form.", "further_searches": "DFT also relaxed a form of [Ta(C₆H₄O₂)₂(OH)(H₂O)₂] that was taken from a like ion or from a second search, and compared it with outer waters.", "energies": "Final energies are single points by PySCF, in the def2-TZVPD basis with density fitting, in SMD's continuum of water at 25 °C, with SMD18's radii for Br and I and at least 2 Å for each metal. Elements past Kr have def2's scalar-relativistic core potentials, and there is no other relativity, no spin–orbit coupling and no counterpoise correction. The second continuum is C-PCM, with 1.2 times the van der Waals radii (1.32 Å for H, and at least 2.4 Å for metals) and no surface tensions. The values in a vacuum are on the same structures. There most ions with two or more negative charges don't bind their last electrons, which only the basis holds in.", "water": "With outer waters, a water molecule's chemical potential is the step from (H₂O)₁₂ to (H₂O)₁₃, by the means of about 16 searches of each. Without them, it's that of one molecule in the continuum, at 55.34 mol/L.", "properties": "Charges, spins and Wiberg's bond orders are of ωB97M-V's orbitals in SMD, in intrinsic atomic orbitals that are built on the free atoms' Hartree–Fock orbitals. The frontier levels are that calculation's too, where the lowest empty one is often a diffuse state, and the dipole is about the centre of mass.", "tests": "Of 464 species that were searched again with twice the starts, 13 came out over 14 kJ/mol lower with outer waters, which is 2.5 powers of ten in a constant, and 13 as much higher. The largest fall was 25 kJ/mol. Of 925 searches of outer waters on ions that had several, 1 ended over 25 kJ/mol above their middle one, or the lower of two. Such a stray is left out, but wouldn't be noticed in a complex with a ligand, which nearly always has only one. In 189 reactions with no outer waters, ωB97M-V/def2-QZVPPD was 2.9 kJ/mol from the main method on average (4.2% of their free energies' mean size). In 189 reactions with no outer waters, ωB97M-V by Psi4 was 0.9 kJ/mol from the main method on average (1.3% of their free energies' mean size).", "runs": "The runs below include those on rival forms, whose warnings needn't apply to the forms that are used."}, "results": [{"model": "with 12 outer waters", "equation": "[Ta(C₆H₄O₂)(OH)₃(H₂O)] + C₆H₆O₂ ⇌ [Ta(C₆H₄O₂)₂(OH)(H₂O)₂] + H₂O", "known_error": "We found too few measured constants of this sort to check it. As a rough guide, this is the check of our binding constants. Against 553 binding constants that were measured, or follow from measured constants, ωB97M-V's values with 12 outer waters were 2.5 powers of ten off on average (50% of their mean size), with a mean error of +1.8.", "scatter": "Independent searches of one solute's outer waters scatter by about 6 kJ/mol, which here is a standard deviation of about 1.5 in the value.", "log₁₀ K of exchange": {"ωB97M-V": 3.1, "PBE0-D3(BJ)": 2.4, "r²SCAN-D4": 2.2}, "agreement": "The 3 methods agree in sign, and span 0.9, or 29% of ωB97M-V's value. They share the structures and the model of the water, whose errors aren't in that spread."}, {"model": "with no outer waters", "equation": "[Ta(C₆H₄O₂)(OH)₃(H₂O)] + C₆H₆O₂ ⇌ [Ta(C₆H₄O₂)₂(OH)(H₂O)₂] + H₂O", "known_error": "We found too few measured constants of this sort to check it. As a rough guide, this is the check of our binding constants. Against 553 binding constants that were measured, or follow from measured constants, ωB97M-V's values with no outer waters were 9.3 powers of ten off on average (185% of their mean size), with a mean error of +9.3.", "log₁₀ K of exchange": {"ωB97M-V": -1.1, "PBE0-D3(BJ)": -1.4, "r²SCAN-D4": -0.7, "LC-ωPBE-D3(BJ)": -1.6}, "agreement": "The 4 methods agree in sign, and span 0.9, or 82% of ωB97M-V's value. They share the structures and the model of the water, whose errors aren't in that spread.", "in_another_continuum": {"ωB97M-V in C-PCM": -1.7}}], "free_energy's_parts_kJ_per_mol": {"ωB97M-V energy in a vacuum": 9.3, "ωB97M-V SMD solvation": -34.9, "B3LYP-D4 nuclear motion, with spin and symmetry": 32.1, "total with no outer waters": 6.5, "ωB97M-V change to the model with outer waters": -24.3, "total with 12 outer waters": -17.7}, "species": [{"species": "[Ta(C₆H₄O₂)(OH)₃(H₂O)]", "spin": "singlet", "coordination_number": 6, "shape": "distorted octahedral", "opposite_each_other": ["H₂O and OH", "OH and phenolic O of C₆H₄O₂", "OH and phenolic O of C₆H₄O₂"], "bonds_to_the_centre": [{"donor": "phenolic O of C₆H₄O₂", "B3LYP-D4_lengths_Å": [2.015, 2.041], "ωB97M-V_bond_orders": [0.7, 0.65]}, {"donor": "OH", "B3LYP-D4_lengths_Å": [1.927, 1.927, 1.933], "ωB97M-V_bond_orders": [0.93, 0.93, 0.91]}, {"donor": "H₂O", "B3LYP-D4_lengths_Å": [2.303], "ωB97M-V_bond_orders": [0.28]}], "ωB97M-V_charges_e": {"Ta": 1.99, "C₆H₄O₂": -1.04, "OH, on average": -0.37, "H₂O": 0.18}, "most_positive_proton": {"on": "O", "ωB97M-V_charge_e": 0.441, "B3LYP-D4_bond_length_Å": 0.972}, "ωB97M-V_levels_eV": {"highest filled": -8.034, "lowest empty": 0.696}, "ωB97M-V_dipole_D": 6.93, "ωB97M-V_SMD_solvation_energy_kJ_per_mol": -118.9, "B3LYP-D4_zero_point_energy_kJ_per_mol": 392.5, "symmetry_number": 1, "searched": {"relaxations by the learned potential": 528, "constitutions ranked by DFT": 69, "forms that DFT began to relax": 13}, "its_clusters_with_outer_waters": [{"hydrogen_bonds_given_to_the_outer_waters": 4, "hydrogen_bonds_taken_from_them": 5, "ωB97M-V_charge_on_them_e": 0.11, "B3LYP-D4_bonds_to_the_centre_Å": {"phenolic O of C₆H₄O₂": [2.017, 2.067], "OH": [1.872, 1.932, 1.993], "H₂O": [2.241]}, "ωB97M-V_chemical_potential_less_that_with_no_outer_waters_kJ_per_mol": -11.3}]}, {"species": "C₆H₆O₂", "spin": "singlet", "the_ligands'_movable_protons_are_on": {"phenolic O": 2}, "most_positive_proton": {"on": "O", "ωB97M-V_charge_e": 0.426, "B3LYP-D4_bond_length_Å": 0.97}, "ωB97M-V_most_negative_donor's_charge_e": -0.57, "ωB97M-V_levels_eV": {"highest filled": -8.312, "lowest empty": 1.026}, "ωB97M-V_dipole_D": 3.54, "ωB97M-V_SMD_solvation_energy_kJ_per_mol": -33.1, "B3LYP-D4_zero_point_energy_kJ_per_mol": 284.4, "symmetry_number": 1, "searched": {"relaxations by the learned potential": 132, "constitutions ranked by DFT": 1, "forms that DFT began to relax": 2}, "its_clusters_with_outer_waters": [{"hydrogen_bonds_given_to_the_outer_waters": 2, "hydrogen_bonds_taken_from_them": 3, "ωB97M-V_charge_on_them_e": 0.05, "ωB97M-V_chemical_potential_less_that_with_no_outer_waters_kJ_per_mol": 5.6}, {"hydrogen_bonds_given_to_the_outer_waters": 2, "hydrogen_bonds_taken_from_them": 3, "ωB97M-V_charge_on_them_e": 0.03, "ωB97M-V_chemical_potential_less_that_with_no_outer_waters_kJ_per_mol": 10.7}, {"hydrogen_bonds_given_to_the_outer_waters": 2, "hydrogen_bonds_taken_from_them": 3, "ωB97M-V_charge_on_them_e": 0.04, "ωB97M-V_chemical_potential_less_that_with_no_outer_waters_kJ_per_mol": 4.7}]}, {"species": "[Ta(C₆H₄O₂)₂(OH)(H₂O)₂]", "spin": "singlet", "coordination_number": 7, "shape": "pentagonal bipyramidal", "opposite_each_other": ["H₂O and OH"], "bonds_to_the_centre": [{"donor": "phenolic O of C₆H₄O₂", "B3LYP-D4_lengths_Å": [2.033, 2.035, 2.061, 2.061], "ωB97M-V_bond_orders": [0.7, 0.7, 0.66, 0.66]}, {"donor": "OH", "B3LYP-D4_lengths_Å": [1.926], "ωB97M-V_bond_orders": [0.95]}, {"donor": "H₂O", "B3LYP-D4_lengths_Å": [2.238, 2.239], "ωB97M-V_bond_orders": [0.36, 0.32]}], "ωB97M-V_charges_e": {"Ta": 1.98, "C₆H₄O₂, on average": -1.02, "H₂O, on average": 0.21, "OH": -0.36}, "most_positive_proton": {"on": "O", "ωB97M-V_charge_e": 0.449, "B3LYP-D4_bond_length_Å": 0.972}, "ωB97M-V_levels_eV": {"highest filled": -7.909, "lowest empty": 0.672}, "ωB97M-V_dipole_D": 12.1, "ωB97M-V_SMD_solvation_energy_kJ_per_mol": -156.1, "B3LYP-D4_zero_point_energy_kJ_per_mol": 623.1, "symmetry_number": 1, "searched": {"relaxations by the learned potential": 264, "constitutions ranked by DFT": 32, "forms that DFT began to relax": 9}, "other_forms": [{"form": "[Ta(C₆H₄O₂)₂(OH)(H₂O)]", "spin": "singlet", "shape": "octahedral", "donors": {"phenolic O of C₆H₄O₂": 4, "OH": 1, "H₂O": 1}, "free_energy_above_it_with_no_outer_waters_kJ_per_mol": {"ωB97M-V": -4.5, "PBE0-D3(BJ)": -8.6, "r²SCAN-D4": -3.2, "LC-ωPBE-D3(BJ)": -8.5}}, {"form": "[Ta(C₆H₄O₂)(C₆H₅O₂)(OH)₂(H₂O)₂]", "spin": "singlet", "shape": "pentagonal bipyramidal", "donors": {"phenolic O of C₆H₄O₂": 2, "phenolic O of C₆H₅O₂": 1, "OH": 2, "H₂O": 2}, "the_ligands'_movable_protons_are_on": {"phenolic O": 1}, "free_energy_above_it_with_no_outer_waters_kJ_per_mol": {"ωB97M-V": 14.6, "PBE0-D3(BJ)": 16.8, "r²SCAN-D4": 14.6, "LC-ωPBE-D3(BJ)": 16.8}}, {"form": "[Ta(C₆H₄O₂)(C₆H₅O₂)(OH)₂(H₂O)]", "spin": "singlet", "shape": "octahedral", "donors": {"phenolic O of C₆H₄O₂": 2, "phenolic O of C₆H₅O₂": 1, "OH": 2, "H₂O": 1}, "the_ligands'_movable_protons_are_on": {"phenolic O": 1}, "free_energy_above_it_with_no_outer_waters_kJ_per_mol": {"ωB97M-V": -3.5, "PBE0-D3(BJ)": -7.4, "r²SCAN-D4": -1.4, "LC-ωPBE-D3(BJ)": -6.8}}], "B3LYP-D4_harmonic_wavenumbers_cm⁻¹": "25 29 75 77 85 136 139 154 176 186 203 206 229 232 237 248 284 290 297 301 314 332 351 358 373 421 463 465 522 547 572 578 579 582 591 596 616 618 630 650 670 671 760 760 767 768 833 853 878 878 885 890 953 954 996 996 1030 1031 1106 1107 1144 1145 1223 1226 1282 1286 1292 1299 1383 1384 1483 1484 1507 1511 1513 1567 1634 1634 1639 1640 3176 3176 3185 3186 3193 3193 3199 3199 3718 3727 3779 3806 3807", "B3LYP-D4_atoms_Å": "Ta 0.000 0.000 0.000; O 0.330 0.875 1.805; C 1.589 1.182 2.180; C 1.962 1.726 3.408; C 3.322 1.998 3.633; C 4.278 1.733 2.644; C 3.900 1.187 1.406; C 2.551 0.911 1.187; O 2.023 0.383 0.066; H 1.206 1.930 4.170; H 3.633 2.421 4.591; H 5.331 1.951 2.835; H 4.637 0.976 0.628; O -1.382 -0.554 -1.426; C -2.692 -0.371 -1.176; C -3.743 -0.696 -2.032; C -5.056 -0.434 -1.607; C -5.303 0.144 -0.355; C -4.242 0.474 0.504; C -2.940 0.210 0.082; O -1.818 0.470 0.786; H -3.539 -1.145 -3.007; H -5.893 -0.685 -2.264; H -6.331 0.341 -0.040; H -4.421 0.926 1.483; O -0.062 2.014 -0.976; O 1.006 -0.613 -1.903; O 0.150 -1.811 0.638; H 0.462 -0.554 -2.707; H 0.899 -2.084 1.193; H 0.763 2.404 -1.311; H 1.866 -0.193 -2.074; H -0.750 2.188 -1.640", "forms_compared_with_outer_waters": {"about": "Each is from its own search, and as DFT left it. Their free energies are by ωB97M-V and the learned potential's vibrations, and are unsure by about 10 kJ/mol. ", "forms": [{"form": "[Ta(C₆H₄O₂)₂(OH)(H₂O)₂]", "spin": "singlet", "shape": "pentagonal bipyramidal", "donors": {"phenolic O of C₆H₄O₂": 4, "H₂O": 2, "OH": 1}, "free_energy_kJ_per_mol": 0}, {"form": "[Ta(C₆H₄O₂)₂(OH)(H₂O)]", "spin": "singlet", "shape": "octahedral", "donors": {"phenolic O of C₆H₄O₂": 4, "OH": 1, "H₂O": 1}, "free_energy_kJ_per_mol": 6}, {"form": "[Ta(C₆H₄O₂)(C₆H₅O₂)(OH)₂(H₂O)]", "spin": "singlet", "shape": "octahedral", "donors": {"phenolic O of C₆H₄O₂": 2, "phenolic O of C₆H₅O₂": 1, "OH": 2, "H₂O": 1}, "the_ligands'_movable_protons_are_on": {"phenolic O": 1}, "free_energy_kJ_per_mol": 7}, {"form": "[Ta(C₆H₄O₂)(C₆H₅O₂)(OH)₂(H₂O)₂]", "spin": "singlet", "shape": "pentagonal bipyramidal", "donors": {"phenolic O of C₆H₄O₂": 2, "phenolic O of C₆H₅O₂": 1, "OH": 2, "H₂O": 2}, "the_ligands'_movable_protons_are_on": {"phenolic O": 1}, "free_energy_kJ_per_mol": 30}]}, "its_clusters_with_outer_waters": [{"hydrogen_bonds_given_to_the_outer_waters": 5, "hydrogen_bonds_taken_from_them": 4, "ωB97M-V_charge_on_them_e": 0.24, "B3LYP-D4_bonds_to_the_centre_Å": {"phenolic O of C₆H₄O₂": [2.036, 2.062, 2.079, 2.089], "OH": [1.934], "H₂O": [2.169, 2.175]}, "ωB97M-V_chemical_potential_less_that_with_no_outer_waters_kJ_per_mol": -37.6}], "the_first_cluster's_B3LYP-D4_atoms_Å": "Ta 0.000 0.000 0.000; O 0.192 0.837 1.846; C 1.404 1.172 2.325; C 1.652 1.790 3.550; C 2.982 2.088 3.890; C 4.033 1.772 3.020; C 3.781 1.149 1.786; C 2.460 0.851 1.452; O 2.049 0.254 0.319; H 0.824 2.033 4.219; H 3.196 2.573 4.846; H 5.061 2.013 3.299; H 4.591 0.898 1.097; O -1.336 -0.538 -1.500; C -2.643 -0.243 -1.363; C -3.640 -0.494 -2.305; C -4.957 -0.106 -2.005; C -5.259 0.521 -0.791; C -4.252 0.777 0.155; C -2.946 0.390 -0.145; O -1.870 0.580 0.646; H -3.393 -0.984 -3.250; H -5.751 -0.297 -2.731; H -6.288 0.817 -0.572; H -4.474 1.268 1.105; O 0.119 1.987 -0.862; O 1.143 -0.565 -1.762; O 0.003 -1.817 0.661; H 0.677 -0.815 -2.595; H 0.654 -2.062 1.373; H 1.015 2.423 -0.964; H 1.973 -0.054 -2.011; H -0.416 2.174 -1.690; O -0.347 -1.421 -3.897; H -0.019 -2.355 -3.830; H -0.974 -1.293 -3.153; O -2.027 3.063 1.903; H -1.919 2.172 1.500; H -1.177 3.229 2.336; O 1.987 -2.449 2.413; H 2.144 -1.669 2.968; H 2.659 -2.381 1.696; O 0.310 1.073 -4.835; H 1.222 1.250 -4.557; H 0.149 0.134 -4.582; O 3.443 -2.086 0.069; H 3.034 -1.188 0.011; H 4.397 -1.955 -0.035; O -1.215 2.453 -3.086; H -2.108 2.074 -3.074; H -0.704 1.939 -3.770; O 2.489 3.108 -1.179; H 2.366 3.983 -1.641; H 2.946 3.292 -0.344; O 0.643 -3.924 -3.521; H 0.966 -3.866 -2.583; H 1.435 -4.098 -4.051; O 3.264 0.826 -2.471; H 3.302 0.977 -3.428; H 3.068 1.708 -2.072; O 1.999 5.362 -2.546; H 2.091 6.173 -2.023; H 1.037 5.314 -2.784; O -0.649 5.143 -3.184; H -0.914 4.192 -3.201; H -0.853 5.479 -4.070; O 1.379 -3.747 -0.903; H 2.228 -3.294 -0.717; H 0.730 -3.159 -0.462"}], "run_times": ["a search by a learned potential (OrbMol-v2, with a cheap continuum), with single points by B3LYP-D4 in C-PCM water in PySCF, 3 runs (3 to 28 atoms): 18 to 821 s each on 8 vCPUs (AMD EPYC).", "relaxation of the likeliest forms by B3LYP-D4 in C-PCM water, in PySCF, 3 runs (25 atoms): 547 to 758 s each on 8 vCPUs (AMD EPYC, Intel Xeon).", "a search by a learned potential (OrbMol-v2, with a cheap continuum), with single points and forces by B3LYP-D4 in C-PCM water in PySCF, 2 runs (28 atoms): 984 to 1,211 s each on 8 vCPUs (AMD EPYC, Intel Xeon).", "relaxation of the likeliest forms by B3LYP-D4 in C-PCM water, in PySCF, 2 runs (3 to 14 atoms): 17 to 51 s each on 4 vCPUs (AMD EPYC).", "vibrations by B3LYP-D4 in C-PCM water, in PySCF, 2 runs (3 to 14 atoms): 5 to 352 s each on 4 vCPUs (AMD EPYC).", "def2-TZVPD single points in PySCF, in four functionals in SMD water, and in ωB97M-V also in C-PCM and a vacuum, 7 runs (3 to 22 atoms): 11 to 1,414 s each on 4 vCPUs (AMD EPYC).", "def2-TZVPD single points in PySCF, in four functionals in SMD water, and in ωB97M-V also in C-PCM and a vacuum, 3 runs (25 to 30 atoms): 888 to 1,742 s each on 8 vCPUs (AMD EPYC, Intel Xeon).", "vibrations by B3LYP-D4 in C-PCM water, in PySCF, 2 runs (22 to 30 atoms): 599 to 1,510 s each on 16 vCPUs (AMD EPYC).", "a search for forms with more bound waters by a learned potential (OrbMol-v2, with a cheap continuum), with single points by B3LYP-D4 in C-PCM water in PySCF (25 atoms): 89 s on 8 vCPUs (AMD EPYC).", "a search of outer waters by a learned potential (OrbMol-v2, with a cheap continuum), 8 runs (50 to 72 atoms): 992 to 2,409 s each on 32 vCPUs (AMD EPYC, Intel Xeon).", "relaxation with outer waters by B3LYP-D4 in C-PCM water, in PySCF, 5 runs (50 to 58 atoms): 470 to 1,232 s each on 16 vCPUs (AMD EPYC).", "a search of outer waters by a learned potential (OrbMol-v2, with a cheap continuum), with a closed-shell stand-in for the centre, 5 runs (58 to 72 atoms): 1,380 to 3,060 s each on 32 vCPUs (AMD EPYC).", "vibrations with outer waters by B3LYP-D4 in C-PCM water, in PySCF, 14 runs (50 to 69 atoms): 1,084 to 4,142 s each on 32 vCPUs (AMD EPYC, Intel Xeon).", "def2-TZVPD single points in PySCF, in three functionals in SMD water (58 atoms): 1,320 s on 32 vCPUs (AMD EPYC).", "def2-TZVPD single points in PySCF, in three functionals in SMD water, 3 runs (50 atoms): 753 to 996 s each on 16 vCPUs (AMD EPYC, Intel Xeon).", "a search by a learned potential (OrbMol-v2, with a cheap continuum), with single points and forces by B3LYP-D4 in C-PCM water in PySCF (39 atoms): 2,118 s on 16 vCPUs (AMD EPYC).", "relaxation of the likeliest forms by B3LYP-D4 in C-PCM water, in PySCF, 2 runs (33 to 36 atoms): 273 to 1,297 s each on 16 vCPUs (AMD EPYC, Intel Xeon).", "def2-TZVPD single points in PySCF, in four functionals in SMD water, and in ωB97M-V also in C-PCM and a vacuum, 4 runs (33 to 36 atoms): 1,213 to 1,422 s each on 16 vCPUs (AMD EPYC, Intel Xeon).", "vibrations by B3LYP-D4 in C-PCM water, in PySCF, 3 runs (33 to 36 atoms): 1,416 to 2,034 s each on 32 vCPUs (AMD EPYC, Intel Xeon).", "relaxation with outer waters by B3LYP-D4 in C-PCM water, in PySCF, 8 runs (66 to 72 atoms): 979 to 3,098 s each on 32 vCPUs (AMD EPYC, Intel Xeon).", "def2-TZVPD single points in PySCF, in three functionals in SMD water, 4 runs (66 to 72 atoms): 1,755 to 2,676 s each on 60 vCPUs (Intel Xeon)."]}